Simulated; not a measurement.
{"formula": "Ca6P3N", "space_group": "R-3", "property": "relaxed structure and formation energy", "method": {"name": "r²SCAN+rVV10", "program": "dft", "known_error": "On compounds with a large volume per atom in our tests, it missed measured formation enthalpies by 0.06 eV per atom and volumes by 1.7% on average. Its competing phases and elements may have used any of our builds. Put on one zero, their energies agreed within 0.13 meV per atom in nine of ten, but about one magnetic run in fifty ended in another state."}, "notes": ["A learned potential took the relaxation's first steps, and DFT finished it. No distortion of lower symmetry was looked for, except any that an order of spins or orbitals brings, so the crystal may be unstable against one.", "The hull is built from a list of measured and predicted phases of these elements, in the same method. Most of those were relaxed by a learned potential and then loosely by DFT, which in a few left the potential's cell as it was.", "A label such as Ca1 counts that element's sites, in the structure's order.", "The formation energy is relative to fcc Ca, black P (measured enthalpies usually start from red P or else from white P, which lies higher) and N₂ molecules.", "Our list of phases has no other structure of this formula, so none was compared.", "The gap in r²SCAN+rVV10 is typically 20 to 30% too narrow, by our tests."], "structure": {"cell": {"a": 11.776, "c": 12.91}, "sites": [["Ca", "18f", 0.0298, 0.1842, 0.3942], ["Ca", "18f", 0.0313, 0.1975, 0.9016], ["P", "18f", 0.0462, 0.2708, 0.6912], ["N", "3a", 0, 0, 0], ["N", "3b", 0, 0, 0.5]], "relaxed_in": "r²SCAN+rVV10", "before_relaxation": {"source": "a calculated one from the Alexandria database", "space_group": "R-3", "cell": {"a": 11.802, "c": 13.135}, "sites": [["Ca", "18f", 0.0295, 0.1834, 0.3919], ["Ca", "18f", 0.0299, 0.1979, 0.9024], ["P", "18f", 0.0458, 0.2706, 0.6943], ["N", "3a", 0, 0, 0], ["N", "3b", 0, 0, 0.5]]}}, "values": {"formation_energy_eV_per_atom": -1.234, "energy_above_hull_meV_per_atom": 72, "cohesive_energy_eV_per_atom": 4.11, "band_gap_eV": 1.67, "gap_is_direct": false, "least_direct_gap_eV": 1.9, "density_g_per_cm3": 2.23, "volume_Å3_per_atom": 25.84, "magnetic_order": "none", "dimensions_of_bonding": 3, "is_polar": false, "nearest_neighbours_Å": {"Ca–N": 2.44, "Ca–P": 2.82}, "neighbours": {"Ca1": "1 N at 2.44 Å and 3 P (1 at 2.82, 1 at 2.85 and 1 at 2.90 Å) [CaNP₃, with angles of 93 to 155°]", "Ca2": "1 N at 2.51 Å and 3 P (1 at 2.83, 1 at 2.84 and 1 at 2.90 Å) [CaNP₃, with angles of 95 to 137°]", "P": "6 Ca at 2.82 to 2.90 Å", "N1": "6 Ca at 2.51 Å", "N2": "6 Ca at 2.44 Å"}, "shortest_distances_of_other_pairs_Å": {"Ca–Ca": 3.34}, "lowest_mixture_of_other_formulas": [{"formula": "Ca3P2", "space_group": "C2/m", "share_of_atoms": 0.5, "formation_energy_eV_per_atom": -1.333, "structure_is_from": "OQMD"}, {"formula": "Ca3PN", "space_group": "Pnma", "share_of_atoms": 0.5, "formation_energy_eV_per_atom": -1.279, "structure_is_by_analogy": true}], "energy_above_that_mixture_meV_per_atom": 72}, "notes_on_the_results": {"notes": ["Through its 3 P and 1 N, each Ca shares edges with 4 Ca, and corners with 12 Ca (Ca–N/P–Ca 88 to 180°).", "No moments survive from a start with parallel spins.", "The band gap is indirect, from the zone-boundary point k = (0.5, 0.5, 0) to Γ. The least direct gap lies at Γ. Here k is in the reciprocal axes of the conventional cell."]}, "run_times": {"relaxation_and_ground_state": ["The learned potential PET-MAD, first guess at the structure, which DFT may not use (20 atoms): 13 s on 4 vCPUs (AMD EPYC).", "r²SCAN+rVV10 single point, 2 runs (20 atoms): 8 s (81 k-points) and 9 s (3×3×3 k-mesh, spin-polarised) on 16 vCPUs (AMD EPYC).", "r²SCAN+rVV10 relaxation (20 atoms, 3×3×3 k-mesh, 5 steps): 10 s on 16 vCPUs (AMD EPYC).", "r²SCAN+rVV10 single point with band energies, 2 runs (20 atoms, 3×3×3 k-mesh): 12 s (bands at 31 k-points) and 14 s (bands at 48 k-points) on 16 vCPUs (AMD EPYC).", "Together these used 15 vCPU-minutes."]}}